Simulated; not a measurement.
{"reaction": "[Y(C₆H₄O₂)(H₂O)₆]⁺ + C₆H₄O₂²⁻ ⇌ [Y(C₆H₄O₂)₂(H₂O)₄]⁻ + 2 H₂O", "what": "Binding of C₆H₄O₂²⁻, to give Y(III) with 2 × catecholate, at a net charge of −1", "ligand": {"name": "catecholate", "as_a_neutral_molecule": "C₆H₆O₂", "SMILES_without_its_movable_protons,_and_with_its_donors_numbered": "[O-:1]c1ccccc1[O-:2]"}, "about": "An equilibrium in water at 25 °C and infinite dilution, of the sort that decides what wet etches, cleans and polishes dissolve and keep in solution. A complex here has one central atom, and is given in its lowest form found, with whatever number of bound waters that has. Ions and ligands are crossed to fill series, so many of these species would really precipitate, polymerise or react further, or form too slowly to be seen, and none of that is considered.", "series": ["Binding of C₆H₄O₂²⁻, to give M(III) with 2 × catecholate, at a net charge of −1", "Binding of L, with a charge of −2, to give Y(III) with 2 × L, at a net charge of −1", "Binding of C₆H₄O₂²⁻, to give Y(III) with n × catecholate, at a net charge of +3 − 2n"], "method": {"solvent": "There are two models of the water, both inside a continuum. The fuller one gives each solute 12 explicit outer waters, beyond any that are bound to its centre. The other has no outer waters. The continuum has no hydrogen bonds, and hydrates small or highly charged ions too weakly, so without outer waters a reaction that neutralises charge is often too favourable by many powers of ten.", "structures": "The learned potential OrbMol-v2, with a cheap continuum and corrections from DFT, searched the number of bound waters, the donors, the protons' places, the shape and the conformation. The lowest forms were then relaxed in B3LYP-D4 by PySCF, in C-PCM water with SMD's radii, with def2-SVP on H to F, def2-TZVP on heavier atoms (less the main groups' f functions), and diffuse functions on N, chalcogens and halogens. They were ranked by their free energy in ωB97M-V, the main method, less 8 kJ/mol for each bound water, which is our estimate of its gain from outer waters. The lowest was given outer waters, as were any close second and any likely form with one or two more bound waters, which may last only among outer ones. The lowest of those was then taken, by that method and the potential's vibrations, or by DFT's own where those were in doubt. It's used in every method. The model with no outer waters uses the form from which that cluster was begun, which needn't be its own lowest. Except under its clusters, a species is described below as it is with no outer waters.", "outer_waters": "The learned potential searched about 250 arrangements of the outer waters on that form, and B3LYP-D4 relaxed the whole of the likeliest cluster in which the solute keeps its protons and ligands. Its vibrations are from one-sided differences of DFT's forces, less the potential's estimate of their anharmonic error. A solute X has the chemical potential of X(H₂O)₁₂, less that of (H₂O)₁₂ at a twelfth of the liquid's concentration. One minimum so stands for the liquid's many arrangements. Bound waters may come off as it relaxes, which leaves more than 12 outer ones, and those further ones are subtracted at water's own chemical potential. The solute's conformation isn't searched again among the waters, so it may keep an inner hydrogen bond that they would really open. A free ligand, or an ion with only water's ligands, usually has the mean of two or three independent searches. Any CCSD(T) value with outer waters is ωB97M-V's, plus what CCSD(T) changes in the reaction without them, in which each proton is for this counted as H₃O⁺ less H₂O. There is none if a species has another form among the waters.", "free_energies": "All methods share the terms for nuclear motion: a rigid rotor with B3LYP-D4's unscaled harmonic vibrations, from differences of its forces, with Grimme's free-rotor entropy for modes under about 100 cm⁻¹. Small imaginary wavenumbers, which waters' nearly free turns often give, count as real. The terms include the spin's multiplicity and the symmetry number, which for a complex and its clusters is that of its donors on the nearest ideal polyhedron, halved if it's chiral and its ligand isn't. A linear complex has the whole molecule's, if that is larger. Other forms, conformers and orbital degeneracy aren't counted. Solutes are at 1 mol/L, and water is the pure liquid.", "energies": "Final energies are single points by PySCF, in the def2-TZVPD basis with density fitting, in SMD's continuum of water at 25 °C, with SMD18's radii for Br and I and at least 2 Å for each metal. Elements past Kr have def2's scalar-relativistic core potentials, and there is no other relativity, no spin–orbit coupling and no counterpoise correction. The second continuum is C-PCM, with 1.2 times the van der Waals radii (1.32 Å for H, and at least 2.4 Å for metals) and no surface tensions. The values in a vacuum are on the same structures. There most ions with two or more negative charges don't bind their last electrons, which only the basis holds in.", "water": "With outer waters, a water molecule's chemical potential is the step from (H₂O)₁₂ to (H₂O)₁₃, by the means of about 16 searches of each. Without them, it's that of one molecule in the continuum, at 55.34 mol/L.", "properties": "Charges, spins and Wiberg's bond orders are of ωB97M-V's orbitals in SMD, in intrinsic atomic orbitals that are built on the free atoms' Hartree–Fock orbitals. The frontier levels are that calculation's too, where the lowest empty one is often a diffuse state, and the dipole is about the centre of mass.", "tests": "Of 464 species that were searched again with twice the starts, 13 came out over 14 kJ/mol lower with outer waters, which is 2.5 powers of ten in a constant, and 13 as much higher. The largest fall was 25 kJ/mol. Of 925 searches of outer waters on ions that had several, 1 ended over 25 kJ/mol above their middle one, or the lower of two. Such a stray is left out, but wouldn't be noticed in a complex with a ligand, which nearly always has only one. In 189 reactions with no outer waters, ωB97M-V/def2-QZVPPD was 2.9 kJ/mol from the main method on average (4.2% of their free energies' mean size). In 189 reactions with no outer waters, ωB97M-V by Psi4 was 0.9 kJ/mol from the main method on average (1.3% of their free energies' mean size).", "runs": "The runs below include those on rival forms, whose warnings needn't apply to the forms that are used."}, "results": [{"model": "with 12 outer waters", "equation": "[Y(C₆H₄O₂)(H₂O)₆]⁺ + C₆H₄O₂²⁻ ⇌ [Y(C₆H₄O₂)₂(H₂O)₄]⁻ + 2 H₂O", "known_error": "Against 553 binding constants that were measured, or follow from measured constants, ωB97M-V's values with 12 outer waters were 2.5 powers of ten off on average (50% of their mean size), with a mean error of +1.8. The other methods' average misses were: PBE0-D3(BJ) 3.3, r²SCAN-D4 2.9, CCSD(T) 2.5 (on 131). Between like-charged cases that differ only in the ion or the ligand, the 2741 changes were off by 67% of their measured mean size, and 92% of the 1754 of a power of ten or more had the right sign. Within one oxidation state, the 2708 changes were off by 67% of their measured mean size, and 92% of the 1736 of a power of ten or more had the right sign. The check of ωB97M-V, whose marks were 2 powers of ten, 50% and 85%, was missed. For the 172 with a ligand that we class, like this one, as binding by two donors, the mean error was +2.3, with a standard deviation of 1.8. For the 7 with this case's charges, the mean error was +0.3, with a standard deviation of 2.8. For the 5 with this ion, the mean error was +0.7, with a standard deviation of 1.1. For the 9 with this ligand, the mean error was +2.7, with a standard deviation of 2.2.", "scatter": "Independent searches of one solute's outer waters scatter by about 6 kJ/mol, which here is a standard deviation of about 1.5 in the value.", "log₁₀ K of binding": {"ωB97M-V": 7.9, "PBE0-D3(BJ)": 7.7, "r²SCAN-D4": 6.7}, "agreement": "The 3 methods agree in sign, and span 1.2, or 15% of ωB97M-V's value. They share the structures and the model of the water, whose errors aren't in that spread."}, {"model": "with no outer waters", "equation": "[Y(C₆H₄O₂)(H₂O)₇]⁺ + C₆H₄O₂²⁻ ⇌ [Y(C₆H₄O₂)₂(H₂O)₄]⁻ + 3 H₂O", "known_error": "Against 553 binding constants that were measured, or follow from measured constants, ωB97M-V's values with no outer waters were 9.3 powers of ten off on average (185% of their mean size), with a mean error of +9.3. The other methods' average misses were: PBE0-D3(BJ) 10.0, r²SCAN-D4 10.1, LC-ωPBE-D3(BJ) 10.4, CCSD(T) 9.1 (on 188). Between like-charged cases that differ only in the ion or the ligand, the 2741 changes were off by 121% of their measured mean size, and 93% of the 1754 of a power of ten or more had the right sign. Within one oxidation state, the 2708 changes were off by 120% of their measured mean size, and 93% of the 1736 of a power of ten or more had the right sign. The check of ωB97M-V, whose marks were 2 powers of ten, 50% and 85%, was missed. For the 172 with a ligand that we class, like this one, as binding by two donors, the mean error was +9.8, with a standard deviation of 4.6. For the 7 with this case's charges, the mean error was +9.1, with a standard deviation of 3.3. For the 5 with this ion, the mean error was +8.9, with a standard deviation of 4.3. For the 9 with this ligand, the mean error was +15.7, with a standard deviation of 6.3.", "log₁₀ K of binding": {"ωB97M-V": 22.1, "PBE0-D3(BJ)": 22.8, "r²SCAN-D4": 21.5, "LC-ωPBE-D3(BJ)": 23.3}, "agreement": "The 4 methods agree in sign, and span 1.8, or 8% of ωB97M-V's value. They share the structures and the model of the water, whose errors aren't in that spread.", "in_another_continuum": {"ωB97M-V in C-PCM": 30.5}}], "free_energy's_parts_kJ_per_mol": {"ωB97M-V energy in a vacuum": -998.2, "ωB97M-V SMD solvation": 906.4, "B3LYP-D4 nuclear motion, with spin and symmetry": -34.2, "total with no outer waters": -126.0, "ωB97M-V change to the model with outer waters": 81.2, "total with 12 outer waters": -44.8}, "species": [{"species": "[Y(C₆H₄O₂)(H₂O)₇]⁺", "spin": "singlet", "coordination_number": 9, "shape": "capped square antiprismatic", "bonds_to_the_centre": [{"donor": "phenolic O of C₆H₄O₂", "B3LYP-D4_lengths_Å": [2.292, 2.298], "ωB97M-V_bond_orders": [0.44, 0.44]}, {"donor": "H₂O", "B3LYP-D4_lengths_Å": [2.452, 2.46, 2.463, 2.465, 2.53, 2.534, 2.584], "ωB97M-V_bond_orders": [0.28, 0.28, 0.28, 0.28, 0.25, 0.23, 0.21]}], "ωB97M-V_charges_e": {"Y": 1.39, "C₆H₄O₂": -1.34, "H₂O, on average": 0.14}, "most_positive_proton": {"on": "O", "ωB97M-V_charge_e": 0.429, "B3LYP-D4_bond_length_Å": 0.97}, "ωB97M-V_levels_eV": {"highest filled": -7.245, "lowest empty": 0.435}, "ωB97M-V_dipole_D": 21.03, "ωB97M-V_SMD_solvation_energy_kJ_per_mol": -406.2, "B3LYP-D4_zero_point_energy_kJ_per_mol": 670.0, "symmetry_number": 1, "searched": {"relaxations by the learned potential": 176, "constitutions ranked by DFT": 30, "forms that DFT began to relax": 9}, "other_forms": [{"form": "[Y(C₆H₄O₂)(H₂O)₆]⁺", "spin": "singlet", "shape": "dodecahedral", "donors": {"phenolic O of C₆H₄O₂": 2, "H₂O": 6}, "free_energy_above_it_with_no_outer_waters_kJ_per_mol": {"ωB97M-V": -19.9, "PBE0-D3(BJ)": -22.6, "r²SCAN-D4": -17.1, "LC-ωPBE-D3(BJ)": -24.8}}, {"form": "[Y(C₆H₄O₂)(H₂O)₅]⁺", "spin": "singlet", "shape": "pentagonal bipyramidal", "donors": {"phenolic O of C₆H₄O₂": 2, "H₂O": 5}, "free_energy_above_it_with_no_outer_waters_kJ_per_mol": {"ωB97M-V": -13.4, "PBE0-D3(BJ)": -21.1, "r²SCAN-D4": -8.1, "LC-ωPBE-D3(BJ)": -24.5}}], "forms_compared_with_outer_waters": {"about": "Each is from its own search, and as DFT left it. Their free energies are by ωB97M-V and the learned potential's vibrations, and are unsure by about 10 kJ/mol. ", "forms": [{"form": "[Y(C₆H₄O₂)(H₂O)₆]⁺", "spin": "singlet", "shape": "square antiprismatic", "donors": {"phenolic O of C₆H₄O₂": 2, "H₂O": 6}, "free_energy_kJ_per_mol": 0}, {"form": "[Y(C₆H₄O₂)(H₂O)₆]⁺", "spin": "singlet", "shape": "dodecahedral", "donors": {"phenolic O of C₆H₄O₂": 2, "H₂O": 6}, "free_energy_kJ_per_mol": 2}]}, "its_clusters_with_outer_waters": [{"its_form_in_this_cluster": {"form": "[Y(C₆H₄O₂)(H₂O)₆]⁺", "spin": "singlet", "shape": "square antiprismatic", "donors": {"phenolic O of C₆H₄O₂": 2, "H₂O": 6}}, "hydrogen_bonds_given_to_the_outer_waters": 11, "hydrogen_bonds_taken_from_them": 6, "ωB97M-V_charge_on_them_e": 0.26, "B3LYP-D4_bonds_to_the_centre_Å": {"phenolic O of C₆H₄O₂": [2.31, 2.321], "H₂O": [2.4, 2.417, 2.434, 2.451, 2.47, 2.482]}, "ωB97M-V_chemical_potential_less_that_with_no_outer_waters_kJ_per_mol": -55.6}]}, {"species": "C₆H₄O₂²⁻", "spin": "singlet", "ωB97M-V_most_negative_donor's_charge_e": -0.92, "ωB97M-V_levels_eV": {"highest filled": -6.271, "lowest empty": 1.374}, "ωB97M-V_dipole_D": 12.17, "ωB97M-V_SMD_solvation_energy_kJ_per_mol": -926.7, "B3LYP-D4_zero_point_energy_kJ_per_mol": 218.0, "symmetry_number": 2, "searched": {"relaxations by the learned potential": 132, "constitutions ranked by DFT": 1, "forms that DFT began to relax": 3}, "its_clusters_with_outer_waters": [{"hydrogen_bonds_given_to_the_outer_waters": 0, "hydrogen_bonds_taken_from_them": 6, "ωB97M-V_charge_on_them_e": -0.68, "ωB97M-V_chemical_potential_less_that_with_no_outer_waters_kJ_per_mol": -67.7}, {"hydrogen_bonds_given_to_the_outer_waters": 0, "hydrogen_bonds_taken_from_them": 6, "ωB97M-V_charge_on_them_e": -0.68, "ωB97M-V_chemical_potential_less_that_with_no_outer_waters_kJ_per_mol": -67.4}, {"hydrogen_bonds_given_to_the_outer_waters": 0, "hydrogen_bonds_taken_from_them": 6, "ωB97M-V_charge_on_them_e": -0.65, "ωB97M-V_chemical_potential_less_that_with_no_outer_waters_kJ_per_mol": -65.4}]}, {"species": "[Y(C₆H₄O₂)₂(H₂O)₄]⁻", "spin": "singlet", "coordination_number": 8, "shape": "square antiprismatic", "bonds_to_the_centre": [{"donor": "phenolic O of C₆H₄O₂", "B3LYP-D4_lengths_Å": [2.262, 2.281, 2.306, 2.331], "ωB97M-V_bond_orders": [0.49, 0.45, 0.43, 0.4]}, {"donor": "H₂O", "B3LYP-D4_lengths_Å": [2.469, 2.518, 2.538, 2.565], "ωB97M-V_bond_orders": [0.27, 0.24, 0.22, 0.22]}], "ωB97M-V_charges_e": {"Y": 1.33, "C₆H₄O₂, on average": -1.38, "H₂O, on average": 0.11}, "most_positive_proton": {"on": "O", "ωB97M-V_charge_e": 0.428, "B3LYP-D4_bond_length_Å": 0.97}, "ωB97M-V_levels_eV": {"highest filled": -6.995, "lowest empty": 0.65}, "ωB97M-V_dipole_D": 13.06, "ωB97M-V_SMD_solvation_energy_kJ_per_mol": -334.1, "B3LYP-D4_zero_point_energy_kJ_per_mol": 703.2, "symmetry_number": 1.0, "searched": {"relaxations by the learned potential": 264, "constitutions ranked by DFT": 32, "forms that DFT began to relax": 9}, "other_forms": [{"form": "[Y(C₆H₄O₂)₂(H₂O)₃]⁻", "spin": "singlet", "shape": "pentagonal bipyramidal", "donors": {"phenolic O of C₆H₄O₂": 4, "H₂O": 3}, "free_energy_above_it_with_no_outer_waters_kJ_per_mol": {"ωB97M-V": -9.2, "PBE0-D3(BJ)": -12.4, "r²SCAN-D4": -6.5, "LC-ωPBE-D3(BJ)": -14.4}}, {"form": "[Y(C₆H₄O₂)₂(H₂O)₅]⁻", "spin": "singlet", "shape": "dodecahedral", "donors": {"phenolic O of C₆H₄O₂": 3, "H₂O": 5}, "free_energy_above_it_with_no_outer_waters_kJ_per_mol": {"ωB97M-V": 18.3, "PBE0-D3(BJ)": 12.7, "r²SCAN-D4": 10.0, "LC-ωPBE-D3(BJ)": 17.7}}], "B3LYP-D4_harmonic_wavenumbers_cm⁻¹": "15 28 28 46 52 70 85 88 104 107 111 126 133 137 167 185 189 193 206 217 230 237 248 258 269 288 316 322 329 339 386 405 413 435 447 457 472 476 524 526 584 585 593 594 607 608 627 629 677 751 751 761 762 802 806 861 863 875 876 929 931 971 971 1041 1042 1103 1104 1139 1140 1227 1228 1281 1286 1287 1289 1353 1357 1466 1466 1512 1515 1553 1565 1573 1580 1607 1607 1612 1615 3151 3152 3155 3157 3167 3168 3180 3181 3453 3565 3583 3761 3809 3810 3812 3839", "B3LYP-D4_atoms_Å": "Y 0.000 0.000 0.000; O 2.014 0.191 -1.158; C 1.925 0.124 -2.492; C 3.008 0.359 -3.352; C 2.860 0.270 -4.748; C 1.619 -0.058 -5.297; C 0.521 -0.298 -4.452; C 0.648 -0.212 -3.058; O -0.366 -0.428 -2.211; H 3.978 0.614 -2.912; H 3.720 0.459 -5.397; H 1.494 -0.128 -6.381; H -0.457 -0.555 -4.871; O -2.182 0.651 0.367; C -2.465 1.940 0.152; C -3.746 2.491 0.294; C -3.977 3.858 0.053; C -2.920 4.684 -0.334; C -1.627 4.150 -0.481; C -1.376 2.789 -0.245; O -0.171 2.225 -0.366; H -4.567 1.834 0.599; H -4.985 4.267 0.169; H -3.091 5.748 -0.525; H -0.792 4.790 -0.783; O -1.302 -2.138 -0.421; O 1.625 -1.949 0.373; O 1.613 0.780 1.699; O -0.846 -0.687 2.270; H -2.247 -2.059 -0.220; H -1.221 -1.935 -1.377; H 1.350 -2.760 -0.080; H 2.156 -1.446 -0.288; H 1.218 1.071 2.536; H 2.168 1.520 1.406; H -1.716 -0.307 2.025; H -1.005 -1.632 2.420", "forms_compared_with_outer_waters": {"about": "Each is from its own search, and as DFT left it. Their free energies are by ωB97M-V and the learned potential's vibrations, and are unsure by about 10 kJ/mol. ", "forms": [{"form": "[Y(C₆H₄O₂)₂(H₂O)₄]⁻", "spin": "singlet", "shape": "dodecahedral", "donors": {"phenolic O of C₆H₄O₂": 4, "H₂O": 4}, "free_energy_kJ_per_mol": 0}, {"form": "[Y(C₆H₄O₂)₂(H₂O)₃]⁻", "spin": "singlet", "shape": "pentagonal bipyramidal", "donors": {"phenolic O of C₆H₄O₂": 4, "H₂O": 3}, "free_energy_kJ_per_mol": 8}, {"form": "[Y(C₆H₄O₂)₂(H₂O)₅]⁻", "spin": "singlet", "shape": "dodecahedral", "donors": {"phenolic O of C₆H₄O₂": 3, "H₂O": 5}, "free_energy_kJ_per_mol": 18}]}, "its_clusters_with_outer_waters": [{"hydrogen_bonds_given_to_the_outer_waters": 6, "hydrogen_bonds_taken_from_them": 9, "ωB97M-V_charge_on_them_e": -0.33, "B3LYP-D4_bonds_to_the_centre_Å": {"phenolic O of C₆H₄O₂": [2.311, 2.32, 2.335, 2.341], "H₂O": [2.431, 2.499, 2.541, 2.548]}, "ωB97M-V_chemical_potential_less_that_with_no_outer_waters_kJ_per_mol": -68.3}], "the_first_cluster's_B3LYP-D4_atoms_Å": "Y 0.000 0.000 0.000; O 1.975 0.703 -1.042; C 1.974 0.713 -2.384; C 2.990 1.301 -3.153; C 2.928 1.280 -4.558; C 1.849 0.669 -5.200; C 0.824 0.077 -4.443; C 0.870 0.095 -3.043; O -0.079 -0.452 -2.265; H 3.833 1.772 -2.641; H 3.728 1.743 -5.141; H 1.796 0.650 -6.292; H -0.025 -0.403 -4.936; O -2.224 0.619 -0.351; C -2.569 1.884 -0.088; C -3.893 2.345 -0.083; C -4.181 3.687 0.216; C -3.145 4.575 0.512; C -1.813 4.126 0.511; C -1.511 2.790 0.219; O -0.257 2.298 0.190; H -4.697 1.641 -0.315; H -5.219 4.031 0.216; H -3.363 5.621 0.745; H -0.996 4.814 0.741; O -1.335 -2.161 -0.060; O 1.418 -2.035 0.306; O 1.503 0.325 1.882; O -1.335 -0.101 2.169; H -2.269 -2.028 -0.346; H -0.916 -2.713 -0.762; H 1.267 -2.677 -0.409; H 2.373 -1.785 0.234; H 1.404 1.022 2.578; H 2.445 0.317 1.655; H -2.201 -0.086 1.725; H -1.245 -1.019 2.528; O 1.209 2.253 3.789; H 1.647 2.122 4.643; H 0.232 2.230 3.965; O -2.382 -1.178 -3.486; H -3.015 -1.246 -2.742; H -1.537 -0.873 -3.055; O 4.918 0.822 1.732; H 4.552 0.851 2.629; H 4.430 1.527 1.225; O -1.663 -3.733 -4.098; H -2.376 -4.326 -3.820; H -2.003 -2.817 -3.916; O -1.475 2.056 3.867; H -1.897 1.802 4.701; H -1.484 1.240 3.311; O 3.558 2.545 0.157; H 2.989 1.889 -0.328; H 2.904 3.075 0.675; O 1.532 3.824 1.495; H 0.850 3.291 0.998; H 1.520 3.424 2.388; O 0.712 3.611 -2.035; H 0.419 3.096 -1.244; H 1.319 3.010 -2.495; O 3.882 -0.983 -0.168; H 3.261 -0.304 -0.544; H 4.323 -0.506 0.568; O 0.210 -3.140 -2.109; H 0.164 -2.162 -2.275; H -0.377 -3.524 -2.798; O -1.096 -2.792 2.600; H -1.147 -2.749 1.615; H -0.176 -3.028 2.792; O -3.753 -1.304 -1.034; H -3.289 -0.447 -0.741; H -4.628 -1.310 -0.622"}], "run_times": ["a search by a learned potential (OrbMol-v2, with a cheap continuum), with single points and forces by B3LYP-D4 in C-PCM water in PySCF (37 atoms): 1,801 s on 8 vCPUs (AMD EPYC).", "relaxation of the likeliest forms by B3LYP-D4 in C-PCM water, in PySCF, 2 runs (37 to 43 atoms): 1,551 to 4,216 s each on 16 vCPUs (AMD EPYC).", "a search by a learned potential (OrbMol-v2, with a cheap continuum), with single points by B3LYP-D4 in C-PCM water in PySCF, 2 runs (3 to 12 atoms): 18 to 85 s each on 8 vCPUs (AMD EPYC).", "relaxation of the likeliest forms by B3LYP-D4 in C-PCM water, in PySCF, 2 runs (3 to 12 atoms): 17 to 85 s each on 4 vCPUs (AMD EPYC).", "vibrations by B3LYP-D4 in C-PCM water, in PySCF, 2 runs (3 to 12 atoms): 5 to 221 s each on 4 vCPUs (AMD EPYC).", "def2-TZVPD single points in PySCF, in four functionals in SMD water, and in ωB97M-V also in C-PCM and a vacuum, 3 runs (3 to 25 atoms): 11 to 1,251 s each on 4 vCPUs (AMD EPYC).", "def2-TZVPD single points in PySCF, in four functionals in SMD water, and in ωB97M-V also in C-PCM and a vacuum, 3 runs (28 to 34 atoms): 897 to 1,233 s each on 8 vCPUs (AMD EPYC).", "vibrations by B3LYP-D4 in C-PCM water, in PySCF, 2 runs (28 to 31 atoms): 1,286 to 2,017 s each on 16 vCPUs (AMD EPYC).", "vibrations by B3LYP-D4 in C-PCM water, in PySCF, 5 runs (34 to 40 atoms): 1,196 to 2,333 s each on 32 vCPUs (AMD EPYC, Intel Xeon).", "a search of outer waters by a learned potential (OrbMol-v2, with a cheap continuum), 9 runs (48 to 76 atoms): 1,015 to 2,505 s each on 32 vCPUs (AMD EPYC, Intel Xeon).", "relaxation with outer waters by B3LYP-D4 in C-PCM water, in PySCF, 6 runs (67 to 76 atoms): 908 to 2,888 s each on 32 vCPUs (AMD EPYC, Intel Xeon).", "def2-TZVPD single points in PySCF, in three functionals in SMD water (67 atoms): 1,594 s on 32 vCPUs (AMD EPYC).", "def2-TZVPD single points in PySCF, in three functionals in SMD water, 5 runs (70 to 76 atoms): 1,145 to 2,164 s each on 60 vCPUs (Intel Xeon).", "vibrations with outer waters by B3LYP-D4 in C-PCM water, in PySCF, 17 runs (48 to 73 atoms): 985 to 8,235 s each on 32 vCPUs (AMD EPYC, Intel Xeon).", "relaxation with outer waters by B3LYP-D4 in C-PCM water, in PySCF, 3 runs (48 atoms): 545 to 1,096 s each on 16 vCPUs (AMD EPYC).", "def2-TZVPD single points in PySCF, in three functionals in SMD water, 3 runs (48 atoms): 778 to 1,150 s each on 16 vCPUs (AMD EPYC, Intel Xeon).", "a search by a learned potential (OrbMol-v2, with a cheap continuum), with single points and forces by B3LYP-D4 in C-PCM water in PySCF (46 atoms): 1,720 s on 16 vCPUs (Intel Xeon).", "def2-TZVPD single points in PySCF, in four functionals in SMD water, and in ωB97M-V also in C-PCM and a vacuum, 4 runs (34 to 40 atoms): 1,083 to 1,940 s each on 16 vCPUs (AMD EPYC, Intel Xeon).", "a search for forms with more bound waters by a learned potential (OrbMol-v2, with a cheap continuum), with single points by B3LYP-D4 in C-PCM water in PySCF (40 atoms): 201 s on 16 vCPUs (AMD EPYC)."]}